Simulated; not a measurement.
{"formula": "Sc2Mg2Ag3", "space_group": "R-3m", "property": "Bader charges", "method": {"name": "r²SCAN, with Bader's analysis of the density", "program": "our DFT code", "known_error": "In our tests on over 100 crystals, our DFT code's and VASP's mean charges of an element differed by 0.01 e in the median, and by about 0.3 e at most, in perchlorates, where our DFT code's match a calculation with all the electrons."}, "notes": ["Sites are numbered by element in the order of the structure's list, and are given only where an element's atoms differ by 0.05 e or more.", "A Bader charge is not an oxidation state: in a salt it's usually smaller, and in an alloy it also counts how the atoms share the space.", "Our own script averages the atoms' charges, and gives any maximum of the density on a bond between two like atoms of a non-metal or metalloid to those atoms.", "Electrons between the atoms, as in an electride, count as an atom's unless the density has a maximum there."], "values": {"mean_charges_e": {"Sc": 1.53, "Mg": 1.37, "Ag": -1.93}, "charges_of_unlike_sites_e": {"Ag1": -1.32, "Ag2": -2.24}, "mean_basin_volumes_Å3": {"Sc": 12.9, "Mg": 8.8, "Ag": 33.4}}, "structure": {"cell": {"a": 4.826, "c": 21.363}, "sites": [["Sc", "6c", 0, 0, 0.3893], ["Mg", "6c", 0, 0, 0.1316], ["Ag", "3a", 0, 0, 0], ["Ag", "6c", 0, 0, 0.2573]], "relaxed_in": "r²SCAN", "starting_structure": "a calculated one from the Alexandria database"}, "ground_state": {"method": "r²SCAN", "program": "our DFT code", "energy_above_hull_meV_per_atom": 68, "magnetic_order": "none"}, "run_times": {"this_property": ["Our DFT code, r²SCAN single point with Bader charges (7 atoms, 700 k-points): 11 s on 4 vCPUs (AMD EPYC)."]}}